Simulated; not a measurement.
{"formula": "Ta2PdPt6", "space_group": "C2/m", "property": "optical response and colour of a metal", "method": {"name": "r²SCAN", "program": "dft", "known_error": "In our tests on 21 metals, its reflectance near 633 nm missed the measured one by 4 percentage points in the median, but by 19 to 28 in copper, TiN and AuAl₂, and in an earlier test by 38 in VN."}, "notes": ["The spectrum is that of independent particles, without local fields or spin–orbit coupling. The free electrons' damping isn't calculated, but taken as 0.1 eV. The transitions between bands are smeared by 0.1 eV, and their lifetimes, which would smooth peaks and dips, are left out.", "A reflectance is a flat surface's at normal incidence, and the colour is that of its mirror reflection in daylight. They and ε are means over polarisations. The film is free-standing and has that mean ε, and the sunlight is AM1.5G. The sphere is far smaller than the wavelength, and a value for a range is a mean over photon energy. The dip is the lowest clear local minimum from 390 to 750 nm, and its place is only rough.", "The lowest plasmon is taken as the first energy at which ε₁ rises through zero with an ε₂ under 2, or under 5 if that zero is sharp."], "values": {"unscreened_plasma_energy_of_free_electrons_eV": 3.26, "least_unscreened_plasma_energy_over_polarisations_eV": 2.99, "polarisation_of_plasmon_and_onset": "in the direction in which the crystal conducts best", "lowest_plasmon_eV": null, "interband_onset_eV": null, "reflectance_percent": {"450 nm": 55, "550 nm": 57, "633 nm": 60, "650 nm": 60}, "permittivity_at_633_nm": {"ε1": 1.4, "ε2": 31}, "dip_in_reflectance": {"wavelength_nm": 480, "reflectance_percent": 54}, "interband_ε2": {"0.5 eV": 59, "0.75 eV": 53, "1 eV": 47, "1.25 eV": 41, "1.5 eV": 38, "2 eV": 29, "3 eV": 24, "5 eV": 9.9}, "colour_CIELAB": {"L*": 80, "a*": 1, "b*": 2, "C*": 3}, "sunlight_absorbed_by_an_opaque_piece_percent": 40, "daylight_through_a_10_nm_film_percent": 16, "width_of_hyperbolic_range_eV": 0.0, "absorption_of_a_small_sphere_in_water_um2_per_um3": {"400 to 700 nm": 9.6, "700 to 1350 nm": 3.2}, "mean_interband_ε2_from_800_to_2500_nm": 47}, "structure": {"cell": {"a": 11.991, "b": 3.89, "c": 6.347, "beta": 108.58}, "sites": [["Ta", "4i", 0.4393, 0, 0.6739], ["Pd", "2a", 0, 0, 0], ["Pt", "4i", 0.1019, 0, 0.6644], ["Pt", "4i", 0.2193, 0, 0.3368], ["Pt", "4i", 0.3358, 0, 0.9955]], "relaxed_in": "r²SCAN", "starting_structure": "a calculated one from the Alexandria database"}, "ground_state": {"method": "r²SCAN", "program": "dft", "energy_above_hull_meV_per_atom": 70, "magnetic_order": "none"}, "notes_on_the_results": {"notes": ["The free electrons' plasma energy is 3.26 eV (3.4 along b, 3.4 at 22° from a and 3.0 at 40° from c). The plasmon is given for light polarised in the direction in which the crystal conducts best. That polarisation's ε₁ first rises through zero at 0.53 eV, but with an ε₂ of 55 that is too damped to count as a plasmon. That polarisation has no plasmon up to 24 eV.", "For light polarised in the direction in which the crystal conducts best, the ε₂ of the transitions between bands is already over 1 at 0.3 eV, the lowest energy that is looked at, so no onset is given.", "At 633 nm, by axis, ε is −2.9 + 32i at 23° from c, 0.14 + 32i along b and 6.9 + 28i at 42° from a. Depending on the polarisation, the reflectance runs from 56 to 63%, a contrast of 7 points.", "The absorption of a small sphere of it in water has no strong, clear peak between 0.5 and 5 eV, but rises to 52 μm² per μm³ by 5 eV. The sphere's plasmon needs ε₁ near −3.5 and a small ε₂.", "From 1.70 eV to 2.63 eV, ε₁ is negative for one polarisation and positive for another, and that is the widest of several such stretches. But to count as hyperbolic it has to be larger in size than ε₂ in both, and no such range is 0.05 eV wide. Within that stretch it comes nearest at 2.20 eV, where ε is −3.8 + 27i at 25° from c and 8.5 + 27i at 43° from a."]}, "run_times": {"this_property": ["r²SCAN single point with independent-particle optics (9 atoms, 432 k-points, 165 bands, k·p interpolation between the k-points): 6.7 min on 4 vCPUs (Intel Xeon)."]}}